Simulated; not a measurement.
{"formula": "CuAl", "space_group": "P6/mmm", "property": "electric field gradients and quadrupole couplings", "method": {"name": "r²SCAN", "program": "dft", "known_error": "In our tests on 74 crystals, 83 quadrupole couplings of various elements lay typically 10% from the measured ones, and within 25% four times in five, though small ones can be far off."}, "notes": ["The gradients are for atoms at rest. Vzz is the tensor's principal value of largest size. A coupling is the size of eQVzz/h, for the isotope's tabulated quadrupole moment Q (Stone, IAEA, INDC(NDS)-0833, 2021). A site's number counts its element's sites in the structure's order."], "caution": "Some of these results are doubtful; see the notes after them.", "structure": {"cell": {"a": 4.986, "c": 4.147}, "sites": [["Cu", "3f", 0.5, 0, 0], ["Al", "1a", 0, 0, 0], ["Al", "2d", "1/3", "2/3", 0.5]], "relaxed_in": "r²SCAN", "starting_structure": "a calculated one from the Open Quantum Materials Database"}, "values": {"sites": {"Cu": {"Vzz_1e21_V_per_m2": -2.98, "asymmetry": 0.51, "Vzz_axis": "at right angles to c", "isotope": "63Cu", "quadrupole_coupling_size_MHz": 15.8, "highest_NQR_line_MHz": 8.26}, "Al1": {"Vzz_1e21_V_per_m2": 6.8, "asymmetry": 0.0, "isotope": "27Al", "quadrupole_coupling_size_MHz": 24.1, "highest_NQR_line_MHz": 7.23}, "Al2": {"Vzz_1e21_V_per_m2": -2.38, "asymmetry": 0.0, "isotope": "27Al", "quadrupole_coupling_size_MHz": 8.45, "highest_NQR_line_MHz": 2.53}}}, "ground_state": {"method": "r²SCAN", "program": "dft", "energy_above_hull_meV_per_atom": 73, "magnetic_order": "none"}, "notes_on_the_results": {"notes": ["At Cu, a coarser mesh of k-points changes the gradient by 8%.", "By Löwdin's projections, Cu's d orbitals hold 9.71 electrons, and dxy + dx²−y² − (dxz + dyz)/2 − dz² is −0.02, with z along the axis of Vzz. These counts move charge from anions to cations, so they compare only between sites with like neighbours, and to about 0.03 electron. A positive imbalance makes Vzz more positive, but uneven p orbitals, which aren't counted, often outweigh it.", "At Al1 and Al2, a coarser mesh of k-points may change the gradient by up to a quarter, or by 0.04 × 10²¹ V/m² where it is small.", "The remaining notes are on the crystal's structure and ground state.", "The crystal lies 73 meV per atom above another structure of this formula, a measured one (COD 9017528) in space group C2/m."]}, "run_times": {"this_property": ["r²SCAN single point with electric field gradients (6 atoms, 5,780 k-points): 8 s on 16 vCPUs (AMD EPYC).", "r²SCAN single point with electric field gradients (6 atoms, 2,535 k-points): 12 s on 4 vCPUs (AMD EPYC).", "r²SCAN single point (6 atoms, 1,200 k-points): 10 s on 4 vCPUs (AMD EPYC).", "Together these used 3.6 vCPU-minutes."]}}